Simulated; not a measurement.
{"material": "amorphous Ge₆Se₄₉Te₄₅", "nominal_atomic_percent": {"Ge": 6.0, "Se": 49.0, "Te": 45.0}, "how_its_cells_were_made": "A learned potential (a NEP) cooled 6 melts of about 100 atoms (starting temperature 1200 K) at 0.7 K/ps, under 0.3 GPa, and another, PET-MAD, annealed them. VASP, in r²SCAN+rVV10 without spin, then relaxed each glass's atoms and volume at 0 K. The melts were cooled under a load, which was chosen to bring six trial glasses near their measured densities. So fast a quench leaves more disorder than a real glass has, and the composition may really crystallise or unmix.", "cell": "Number 2 of 6. One cell's values scatter about the glass's.", "atoms_in_the_cell": {"Ge": 6, "Se": 49, "Te": 45}, "structure": {"method": "A learned potential's quench, last relaxed in r²SCAN+rVV10 by our DFT code.", "cubic_cell_side_angstrom": 14.956, "positions_angstrom": {"Ge": [[13.47, 9.55, 11.42], [6.04, 10.59, 9.03], [13.45, 1.48, 5.51], [10.5, 6.4, 6.69], [13.17, 1.95, 2.39], [10.12, 5.88, 3.12]], "Se": [[7.12, 9.62, 5.9], [0.39, 8.28, 12.22], [14.2, 11.09, 9.74], [3.57, 1.55, 0.76], [11.76, 5.36, 8.36], [2.65, 13.39, 5.77], [14.21, 4.47, 7.5], [1.77, 4.38, 7.2], [11.74, 8.1, 10.74], [9.7, 8.6, 7.24], [14.64, 6.06, 11.87], [1.97, 6.59, 7.93], [11.6, 1.71, 6.95], [1.12, 11.81, 13.85], [5.49, 5.27, 11.85], [4.91, 10.45, 5.57], [8.51, 8.79, 0.07], [4.09, 9.92, 7.73], [5.95, 1.28, 0.66], [7.62, 11.43, 7.4], [13.45, 8.92, 1.36], [7.92, 6.74, 3.39], [4.34, 14.33, 7.18], [11.75, 6.61, 4.69], [10.0, 3.52, 3.49], [10.97, 6.62, 1.05], [13.08, 14.91, 3.69], [6.9, 8.85, 10.32], [9.29, 14.63, 4.56], [11.01, 4.52, 12.26], [5.24, 3.41, 8.34], [0.14, 2.56, 1.12], [2.41, 4.65, 11.13], [0.99, 9.45, 8.89], [5.46, 0.63, 5.53], [11.85, 10.7, 1.35], [13.58, 3.46, 4.2], [2.81, 6.94, 13.7], [0.6, 14.22, 11.32], [0.04, 1.36, 10.58], [0.71, 13.89, 6.98], [6.78, 3.41, 1.19], [3.41, 10.54, 11.6], [0.57, 1.29, 6.66], [3.52, 12.7, 1.88], [10.36, 13.7, 1.21], [12.8, 11.07, 13.13], [8.42, 5.28, 6.65], [5.44, 12.51, 10.36]], "Te": [[13.1, 5.1, 0.99], [1.37, 13.88, 2.31], [11.22, 14.39, 8.12], [2.82, 8.02, 4.36], [0.62, 6.49, 1.2], [0.81, 9.83, 2.18], [3.08, 3.12, 13.72], [4.85, 6.38, 5.61], [13.69, 8.95, 5.66], [10.67, 10.42, 3.57], [14.35, 6.93, 8.11], [12.24, 6.55, 12.83], [3.7, 11.95, 13.96], [10.57, 12.83, 5.85], [8.88, 0.26, 14.81], [8.85, 14.69, 11.01], [11.77, 10.02, 7.86], [10.07, 11.57, 9.83], [7.52, 13.29, 13.33], [2.62, 2.51, 9.86], [4.54, 8.24, 11.88], [4.48, 6.3, 0.53], [6.76, 12.19, 1.06], [12.79, 14.0, 0.09], [6.82, 3.42, 3.75], [6.04, 9.98, 14.49], [12.2, 12.67, 11.19], [10.9, 2.68, 1.17], [4.21, 4.03, 4.39], [8.3, 2.48, 11.86], [4.46, 8.7, 1.86], [6.89, 14.23, 9.1], [1.02, 5.96, 3.92], [6.9, 13.9, 4.22], [5.33, 5.66, 9.23], [0.84, 10.55, 6.55], [0.79, 14.36, 14.05], [14.75, 2.36, 13.42], [8.22, 9.23, 2.51], [8.07, 5.48, 12.36], [8.67, 3.05, 9.14], [8.45, 5.73, 9.44], [12.09, 1.32, 13.54], [3.9, 1.16, 11.91], [14.8, 11.88, 3.69]]}}, "density": {"method": "The volume that VASP's r²SCAN+rVV10 gave after the learned potential's quench.", "known_error": "It was about 4% under the measured density in 32 chalcogenide glasses and films.", "g_per_cm3": 4.99}, "thermal_conductivity": {"method": "Calculated by the harmonic theory of Allen and Feldman, in r²SCAN+rVV10 without spin, by our plane-wave PAW DFT code. That relaxed the cell's atoms again at its volume, to 0.003 eV/Å, and found its force constants by perturbation theory, at 300 eV and Γ. They were interpolated to 4×4×4 wavevectors. The long-ranged forces of the Born charges are left out in this cell, where the filled and empty levels at that k-point, which may be a defect's, lie within 0.5 eV, and the levels there are smeared by 0.05 eV. A mode's diffusivity sums its couplings to the others by the heat flux, and we gave that sum's delta function a Gaussian's standard deviation of 0.31 meV, which is four spacings of the lower half of the modes. The modes have Bose–Einstein statistics, and the structure is frozen at every temperature. Anharmonicity, the long free paths of sound waves, any electrons' heat and a film's interfaces are left out.", "known_error": "It usually reads low, and it failed its check on changes. For about 35 chalcogenide glasses and films at room temperature, it gave a median of about 0.75 of the measured value, and 0.6 to 1.15 for eight in ten. Most bulk selenides read about 0.7, as did Ge₂Sb₂Te₅, the best-measured film, while one laboratory's films and two Te-rich glasses mostly read high. It followed the changes among bulk Ge–Ga–Se glasses, but among like tellurides it did worse than assuming none. Other temperatures are unchecked, and many such glasses soften or crystallise below 600 K.", "cautions": ["Some of these results are doubtful; see the notes after them."], "at_300_k_w_per_m_k": 0.127, "along_x_y_and_z_at_300_k_w_per_m_k": [0.142, 0.124, 0.116], "by_temperature_w_per_m_k": {"100 K": 0.121, "150 K": 0.125, "200 K": 0.126, "250 K": 0.127, "300 K": 0.127, "400 K": 0.128, "500 K": 0.128, "600 K": 0.128}, "notes_on_the_results": {"cautions": ["In this cell, some interpolated modes away from Γ are imaginary, and are left out."]}}, "run_times": ["r²SCAN+rVV10 relaxation, perturbation theory and Allen–Feldman sums in our DFT code (100 atoms): 3,304 s on 16 vCPUs (AMD EPYC)."]}